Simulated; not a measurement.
{"formula": "FePd2Pt2", "space_group": "I4/mmm", "property": "relaxed structure and formation energy", "method": {"name": "r²SCAN", "program": "our DFT code", "known_error": "On magnetic metals in our tests, it missed measured formation enthalpies by 0.08 eV per atom and volumes by 2% on average. Its competing phases and elements may have used one too. Put on one zero, their energies agreed within 0.13 meV per atom in nine of ten, but about one magnetic run in fifty ended in another state."}, "notes": ["A learned potential took the relaxation's first steps, and DFT finished it. No distortion of lower symmetry was looked for, except any that an order of spins or orbitals brings, so the crystal may be unstable against one.", "The values with spin–orbit coupling rest on a further run, with no atom moved and the spins started along c. All the others leave it out. In our tests on six compounds, our DFT code and VASP differed by 0.01 eV per atom on average in the coupling's effect on the formation energy.", "The hull is built from a list of measured and predicted phases of these elements, in the same method. Most of those were relaxed by a learned potential and then loosely by DFT, which in a few left the potential's cell as it was.", "In our tests the cohesive energies of 22 transition metals missed by 0.4 eV per atom on average, and a compound carries its elements' errors in proportion.", "The states at the Fermi level are averaged over about 0.1 eV.", "The formation energy is relative to ferromagnetic bcc Fe, fcc Pd (ferromagnetic in r²SCAN, unlike the real metal; the moments lower that metal by about 10 meV per Pd atom) and fcc Pt.", "Our list of phases has no other structure of this formula, so none was compared.", "r²SCAN puts the magnetic metals Cr, Fe and Co too low in energy beside many of their compounds, so one that has been made can seem unstable, most of all where that element is among its competing phases. In our tests, the formation energies of CoSb, Co₂P, Zr₂Co, HfCo₂, FeGe, FeSi and Cr₃Si lay about 0.1 to 0.2 eV per atom above measured ones, but those of Pt's alloys with Cr or Fe (CrPt₃, FePt, FePt₃ and Fe₃Pt) lay about as far below.", "r²SCAN can give a metal moments that are too large, or that the real one lacks, and can choose the wrong order."], "caution": "Some of these results are doubtful; see the notes after them.", "structure": {"cell": {"a": 2.738, "c": 19.484}, "sites": [["Fe", "2a", 0, 0, 0], ["Pd", "4e", 0, 0, 0.1981], ["Pt", "4e", 0, 0, 0.4073]], "relaxed_in": "r²SCAN", "before_relaxation": {"source": "a calculated one from the Alexandria database", "space_group": "I4/mmm", "cell": {"a": 2.752, "c": 19.67}, "sites": [["Fe", "2a", 0, 0, 0], ["Pd", "4e", 0, 0, 0.1979], ["Pt", "4e", 0, 0, 0.4076]]}}, "values": {"formation_energy_eV_per_atom": -0.208, "energy_above_hull_meV_per_atom": 8, "cohesive_energy_eV_per_atom": 5.05, "band_gap_eV": 0.0, "states_at_fermi_level_per_eV_per_atom": 0.81, "unenhanced_sommerfeld_coefficient_mJ_per_K2_per_mol_of_atoms": 1.91, "density_g_per_cm3": 14.98, "volume_Å3_per_atom": 14.61, "magnetic_order": "antiferromagnetic", "kind_of_order_is_decided_in_this_method": false, "net_moment_μB_per_formula_unit": 0.0, "formation_energy_with_spin_orbit_eV_per_atom": -0.198, "band_gap_with_spin_orbit_eV": 0.0, "states_at_fermi_level_with_spin_orbit_per_eV_per_atom": 0.85, "dimensions_of_bonding": 3, "is_polar": false, "nearest_neighbours_Å": {"Fe–Pt": 2.65, "Pd–Pd": 2.74}, "neighbours": {"Fe": "8 Pt at 2.65 Å and 4 Fe at 2.74 Å [cuboctahedron]", "Pd": "8 Pd (4 at 2.74 and 4 at 2.80 Å) and 4 Pt at 2.82 Å [cuboctahedron]", "Pt": "4 Fe at 2.65 Å, 4 Pt at 2.74 Å and 4 Pd at 2.82 Å [cuboctahedron]"}, "shortest_distances_of_other_pairs_Å": {"Fe–Pd": 3.86}, "lowest_mixture_of_other_formulas": [{"formula": "FePd8", "space_group": "I4/mmm", "share_of_atoms": 0.36, "formation_energy_eV_per_atom": -0.104, "structure_is_from": "OQMD"}, {"formula": "FePt3", "space_group": "Pm-3m", "share_of_atoms": 0.32, "formation_energy_eV_per_atom": -0.297, "structure_is_from": "the Materials Project"}, {"formula": "FePdPt2", "space_group": "P4/mmm", "share_of_atoms": 0.32, "formation_energy_eV_per_atom": -0.261, "structure_is_by_analogy": true}], "energy_above_that_mixture_meV_per_atom": 8}, "notes_on_the_results": {"notes": ["The relaxed crystal is itself among the listed phases, one from Alexandria.", "The magnetic order is undecided, since the lowest states are too close to rank with confidence."]}, "run_times": {"relaxation_and_ground_state": ["The learned potential PET-OMat, first guess at the structure, which DFT may not use (5 atoms): 11 s on 4 vCPUs (AMD EPYC).", "Our DFT code, r²SCAN single point, 10 runs: from 8 s (5 atoms, 144 k-points, spin-polarised) to 26 s (5 atoms, 1,600 k-points, spin-polarised) on 4 vCPUs (AMD EPYC), summing to 2.6 min.", "Our DFT code, r²SCAN single point, 6 runs (spin-polarised): from 14 s (10 atoms, 324 k-points, light settings) to 57 s (20 atoms, 400 k-points, light settings) on 16 vCPUs (AMD EPYC), summing to 3.0 min.", "Our DFT code, r²SCAN relaxation (5 atoms, 512 k-points, spin-polarised, 5 steps): 22 s on 4 vCPUs (AMD EPYC).", "Our DFT code, r²SCAN relaxation, 5 runs (spin-polarised): from 13 s (5 atoms, 1,323 k-points, 4 steps) to 29 s (10 atoms, 800 k-points, 5 steps) on 16 vCPUs (AMD EPYC), summing to 1.8 min.", "Our DFT code, r²SCAN single point (5 atoms, 675 k-points, spin-polarised, light settings): 27 s on 4 vCPUs (AMD EPYC).", "Our DFT code, r²SCAN single point with band energies (10 atoms, 800 k-points, bands at 177 k-points, spin-polarised): 26 s on 16 vCPUs (AMD EPYC).", "Our DFT code, r²SCAN single point with density of states (10 atoms, 162 k-points, 1,296-point k-mesh for the density of states, spin-polarised): 15 s on 16 vCPUs (AMD EPYC).", "Our DFT code, r²SCAN+SOC single point with density of states (10 atoms, 162 k-points, 1,296-point k-mesh for the density of states): 3.3 min on 16 vCPUs (AMD EPYC).", "Together these used 2.6 vCPU-hours."]}}